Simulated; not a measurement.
{"formula": "RbKAs2O6", "space_group": "C2/c", "property": "spin–orbit splittings at the band edges", "method": {"name": "r²SCAN with spin–orbit coupling", "program": "dft", "known_error": "In our tests on 11 semiconductors with no atom heavier than tellurium, r²SCAN's split-off energies were typically 5% under the measured ones (in Carrier and Wei, arXiv:cond-mat/0403409), while its gaps are usually too narrow, and its spin splittings have had only one test against measurement (Sakano et al., arXiv:1205.3005)."}, "notes": ["The bands, and so the gap, were made self-consistent with spin–orbit coupling, with no atom moved.", "The crystal has an inversion, which with time reversal keeps every level twofold, so no band's spins are split.", "Coordinates of k are in the reciprocal axes of the conventional cell.", "The remaining notes are on the crystal's structure and ground state.", "The gap in r²SCAN is typically 20 to 30% too narrow, by our tests."], "structure": {"cell": {"a": 11.554, "b": 11.601, "c": 5.033, "beta": 89.99}, "sites": [["Rb", "4e", 0, 0.1856, 0.25], ["K", "4e", 0, 0.6102, 0.25], ["As", "8f", 0.233, 0.0877, 0.7808], ["O", "8f", 0.1254, 0.4046, 0.2356], ["O", "8f", 0.1463, 0.1968, 0.7298], ["O", "8f", 0.1854, 0.0332, 0.092]], "relaxed_in": "r²SCAN", "starting_structure": "a calculated one from the Alexandria database"}, "values": {"r²SCAN_gap_without_the_coupling_eV": 4.11, "r²SCAN_gap_with_the_coupling_eV": 4.11, "valence_top_at": "zone-boundary point k = (0, 1, 0)", "conduction_bottom_at": "Γ", "valence_spin_splitting_meV": 0, "valence_spin_splitting_coefficient_α_eV_Å": 0, "conduction_spin_splitting_meV": 0, "conduction_spin_splitting_coefficient_α_eV_Å": 0}, "ground_state": {"method": "r²SCAN", "program": "dft", "energy_above_hull_meV_per_atom": 6, "magnetic_order": "none"}, "notes_on_the_results": {"notes": ["Without the coupling, neither edge is a threefold level that lies clear of the other bands, so no split-off energy is given."]}, "run_times": {"this_property": ["r²SCAN+SOC single point with band energies (20 atoms, 24 k-points, with a search for the band edges over many further k-points): 26 s on 16 vCPUs (Intel Xeon)."]}}